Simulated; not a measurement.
{"series": "Zr(Cp)* (Cp is cyclopentadienyl, C5H5), on the clean faces of conductors", "what_changes": "the face", "about": "These values are gathered from the members' own records, and the series may have further members that aren't given here. A pair of members is compared in the methods that have both. The methods disagree on it if two put it in opposite orders, each by more than any stated margin, and it's otherwise too close to tell if one is within that margin. Signs are counted likewise. A percentage is null where the mean size is within the margin. Agreement between methods doesn't show that they're right.", "quantities": [{"quantity": "the energy of Zr(solid) + 5 CH4(g) → Zr(Cp)* + 7.5 H2(g), in eV", "methods_and_checks": ["Plane-wave PAW DFT. rev-vdW-DF2 made the structures and vibrations, from starts that learned potentials proposed, and r²SCAN+rVV10, optB88-vdW and RPBE are single points on those structures. optB88-vdW is close kin to rev-vdW-DF2, so their agreement shows little, and RPBE has no dispersion, so it binds large fragments too weakly. A star marks what is adsorbed. Each fragment is alone in its cell on a clean face, where a film that grows is crowded and rough. Energies are electronic, with no zero-point energy unless they say so. Against 9 binding energies of H, O and small molecules on Ru, Rh and Ir, derived from measurements, the mean absolute error was 0.33 eV (29% of the mean size) in rev-vdW-DF2, 0.49 (43%) in r²SCAN+rVV10, 0.33 (29%) in optB88-vdW and 0.29 (25%) in RPBE. In rev-vdW-DF2, all of them were too strong. RPBE's error is mostly that of NH₃ and two alkanes, which it binds too weakly or not at all. In rev-vdW-DF2, 7 differences between them of over 0.2 eV (0.61 on average) were 25% off, and 100% had the right sign. So rev-vdW-DF2 missed our pass mark (0.2 eV and 25%, with differences under 50% off and 85% right in sign). Trends between faces are barely tested. No measured case had a halogen, a precursor or a large ligand, or was on Mo or a compound. In all 26 whole reactions that were checked against tabulated enthalpies (of metal halides, carbonyls and RuO₄), all four methods put the way from the gaseous precursor to the film too far uphill, by a mean 1.6 to 1.9 eV a molecule (47% to 57% of the mean size). Their spread doesn't show this error, and how it's shared among the steps is unknown."], "members": [{"member": "D0₂₃-ZrAl₃(110)", "rev-vdW-DF2": 3.45, "r²SCAN+rVV10": 3.96, "optB88-vdW": 3.42, "RPBE": 4.44}, {"member": "ZrSi₂(021)", "rev-vdW-DF2": 2.74, "r²SCAN+rVV10": 3.21, "optB88-vdW": 2.73, "RPBE": 3.96}], "agreement": {"margin": 0.05, "all methods but RPBE": {"on_each_member's_sign": {"agree": 2, "disagree": 0}, "on_each_pair's_order": {"agree": 1, "disagree": 0}}, "all methods": {"on_each_member's_sign": {"agree": 2, "disagree": 0}, "on_each_pair's_order": {"agree": 1, "disagree": 0}}, "r²SCAN+rVV10 against rev-vdW-DF2": {"on_each_member's_sign": {"agree": 2, "disagree": 0}, "on_each_pair's_order": {"agree": 1, "disagree": 0}, "mean_difference": 0.49, "mean_absolute_difference_as_percent_of_the_mean_size": 15.8, "mean_absolute_difference_in_changes_between_members_as_percent_of_their_mean_size": 5.6}, "optB88-vdW against rev-vdW-DF2": {"on_each_member's_sign": {"agree": 2, "disagree": 0}, "on_each_pair's_order": {"agree": 1, "disagree": 0}, "mean_difference": -0.02, "mean_absolute_difference_as_percent_of_the_mean_size": 0.6, "mean_absolute_difference_in_changes_between_members_as_percent_of_their_mean_size": 2.8}, "RPBE against rev-vdW-DF2": {"on_each_member's_sign": {"agree": 2, "disagree": 0}, "on_each_pair's_order": {"agree": 1, "disagree": 0}, "mean_difference": 1.1, "mean_absolute_difference_as_percent_of_the_mean_size": 35.7, "mean_absolute_difference_in_changes_between_members_as_percent_of_their_mean_size": 32.4}}}]}